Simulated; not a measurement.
{"step": "Si–H → H in one of that atom's back bonds, in a cell of charge −1", "site": "a dangling bond on Si, backed by two Ge and one Si", "place": "0.6 Å into the Si₀.₇₅Ge₀.₂₅ from interface 4, the lower (001) face of Si₀.₇₅Ge₀.₂₅ under SiO₂", "stack": "HfO₂/SiO₂ on Si₀.₇₅Ge₀.₂₅(001)", "series": ["H that leaves one passivated site, to end in a back bond (at H116, a dangling bond on Si, backed by two Ge and one Si) in a stack of HfO₂/SiO₂ on Si₀.₇₅Ge₀.₂₅(001), by the charge", "the step X–H → H in one of that atom's back bonds, in a cell of charge −1 (X is the site's own atom), at the dangling bonds in a stack of HfO₂/SiO₂ on Si₀.₇₅Ge₀.₂₅(001)"], "model": "The clean cell has 289 atoms and is 10.9 × 10.9 Å in the plane. It repeats 16 Å of Si₀.₇₅Ge₀.₂₅, 6 Å of amorphous SiO₂, 10 Å of amorphous HfO₂ and 6 Å of amorphous SiO₂, with no vacuum. The cell is a periodic stack of 16 Å of Si₀.₇₅Ge₀.₂₅(001), at Si's r²SCAN lattice in the plane, and 10 Å of amorphous HfO₂, of about 9.5 g/cm³, with 6 Å of amorphous SiO₂ between them on each side. The alloy is ordered, and its outermost plane on each face is all Si. The channel's two faces have 24 Si–O and 4 Si–H bonds, and 2 Si–Si between their own atoms. The film has just enough oxygen to close every shell. The learned potentials NEP89 and PET-MAD melted the film and cooled it over about 160 ps, with restraints that kept the faces' chosen bonds, the layers and a small dipole, and kept it from crystallising. It was chosen from several such quenches for a clean gap and a weak field in the channel, in r²SCAN, as HfO₂/SiO₂ on Si(001), whose elements were then changed. r²SCAN made and undid 12 defects in it, to let it settle, and relaxed its atoms and its period. A real interface has many local structures, and this is only one model.", "method": "Plane-wave PAW DFT in our DFT code, with waves that fade out about a cutoff of 510 eV and end at 561, the one k-point (¼, ¼, ¼) and 0.01 eV of Gaussian smearing. A model of springs sketched routes for this step, with its possible partners and the sides from which they meet. PET-MAD and another learned potential followed those, and proposed 4 routes. The meta-GGA r²SCAN took a single point at each one's top, and relaxed the ends of each, with all atoms free in a fixed lattice. It ran a climbing-image nudged elastic band of five inner images on 1 of them. The values in the screened hybrid HSE06 and the double range-separated hybrid HISS are single points on r²SCAN's structures. A charge's periodic images are removed by this study's own solution of Komsa and Pasquarello's model for layered dielectrics. A band edge is the bulk's in the same functional, lined up by the potential in its layer. Every functional's start, top and end were solved with a search for lower electronic states. This is one step at one site of one model, and another mechanism can be lower. The energies have no vibrations, tunnelling or temperature.", "known_errors": "Against 10 measured activation energies of H₂'s reaction with dangling bonds and of the H's loss, with zero-point terms, HSE06 was 0.35 eV off on average (16% of their size). That missed our marks, but beat predicting no change between like cases. The others' mean misses were: HISS 0.36 eV (17%), r²SCAN 0.39 eV (18%). At the Si and Ge of a channel, its barriers counted from H₂ in the gas were on average 0.33 eV too low (21%), and its energies to free an H atom 0.48 eV too high (18%). Some of the measured barriers count from H₂ dissolved in the oxide, which could move that first error by 0.1 eV (6%) either way. Those are all in Si, SiGe, SiC or SiO₂, and no other material's, passivant's or step's energy was checked. This stack's HSE06 barrier for holes from amorphous HfO₂ into amorphous SiO₂, as a mean over its interfaces, is 0.54 eV (53%) under the median of 2 laboratories' measurements. In 162 cases drawn at random, a wider search from another seed found a top over 0.1 eV lower in r²SCAN for 11, by up to 1.05 eV (65% of its barrier). In 124 cases, VASP's r²SCAN barrier on the same structures differed by 0.01 eV on average (0.9%).", "notes": ["In r²SCAN H290 ends on Si5 alone, and not midway in a bond.", "The hybrids' values are single points on r²SCAN's path.", "In HSE06, HISS and r²SCAN the start has an electron in the stack's own bands, or on atoms further from the site. Its energy then may depend on this thin cell, so no barrier or reaction energy uses it.", "In HSE06, HISS and r²SCAN the top has an electron in the stack's own bands, or on atoms further from the site. Its energy then may depend on this thin cell, so no barrier or reaction energy uses it."], "conventions": "The reaction energy is the end's less the start's. Each is this route's own local minimum, with the reactants or the products side by side, and their lowest form can lie well under it. Atoms keep their numbers in the clean stack, but for added ones and the site's own H, which follow those, and z runs across the layers. Each near atom is given in one periodic image, so a bond may cross the cell's edge. An IAO charge is an atom's charge in our DFT code's intrinsic atomic orbitals. This thin cell's gap is wider than the bulk's, so it can hold a carrier on atoms that it would leave in a thick layer.", "bonds_in_r²SCAN": {"broken": ["Si5–Si6", "Si6–H290"], "formed": ["Si5–H290"]}, "eV over the neutral passivated site alone and an electron at the conduction edge of Si₀.₇₅Ge₀.₂₅": {"end": {"HSE06": 1.74, "HISS": 1.81, "r²SCAN": 1.69}}, "paths": {"r²SCAN": {"distance_along_it_angstrom": [0.0, 0.56, 1.26, 1.84, 2.33, 2.89, 3.38], "uncorrected_energy_eV": [0.0, 0.12, 0.87, 1.48, 1.31, 1.2, 1.18], "lengths_angstrom": {"Si5–Si6": [2.41, 2.37, 2.51, 2.91, 3.22, 3.58, 3.99], "Si5–H290": [3.33, 2.99, 2.34, 1.95, 1.72, 1.56, 1.5], "Si6–H290": [1.48, 1.47, 1.47, 1.53, 1.67, 2.05, 2.54]}}}, "hydrogen's_vibrations_in_r²SCAN": {"moving_atoms_with_all_others_held": ["H290"], "harmonic_modes_per_cm": {"start": [587, 607, 2239], "top": ["392i", 570, 1974], "end": [650, 809, 1945]}, "zero_point_energy_to_add_eV": {"barrier": {"H": -0.055, "D": -0.039}, "reverse_barrier": {"H": -0.053, "D": -0.038}, "reaction_energy": {"H": -0.002, "D": -0.001}}}, "electrons_in_HSE06": {"gap of Si₀.₇₅Ge₀.₂₅, eV": 0.91, "start": {"iao_charges": {"H290": -0.09, "Si6": 0.1, "Si5": 0.56}, "hirshfeld_spins": {"Si39": 0.02, "Si48": 0.02, "Si50": 0.02, "Si58": 0.02}}, "top": {"iao_charges": {"H290": -0.07, "Si6": -0.04, "Si5": 0.65}, "hirshfeld_spins": {"Si50": 0.02, "Si58": 0.02, "Si33": 0.02, "Si39": 0.02}}, "end": {"iao_charges": {"H290": -0.12, "Si6": -0.23, "Si5": 0.66}, "hirshfeld_spins": {"Si6": 0.48}, "localised orbitals over the valence edge of Si₀.₇₅Ge₀.₂₅": [{"eV": -0.08, "spin": "down", "filling": 1.0, "largest_shares": {"Si6": 0.36, "Ge9": 0.1, "Ge16": 0.1}}, {"eV": 0.88, "spin": "up", "filling": 1.0, "largest_shares": {"Si6": 0.42, "H290": 0.07}}]}}, "ends_in_r²SCAN": {"start": [{"atom": "H290", "bonds_angstrom": {"Si6": 1.477}}, {"atom": "Si6", "bonds_angstrom": {"H290": 1.477, "Ge16": 2.359, "Ge9": 2.363, "Si5": 2.409}, "bond_angles_degrees": [104.8, 105.7, 108.9, 109.2, 111.4, 116.1]}, {"atom": "Si5", "bonds_angstrom": {"O115": 1.651, "Si14": 2.323, "Si13": 2.35, "Si6": 2.409}, "bond_angles_degrees": [103.1, 104.5, 104.9, 111.7, 114.7, 118.3]}], "end": [{"atom": "H290", "bonds_angstrom": {"Si5": 1.504}}, {"atom": "Si6", "bonds_angstrom": {"Ge16": 2.377, "Ge9": 2.378}, "bond_angles_degrees": [95.7]}, {"atom": "Si5", "bonds_angstrom": {"H290": 1.504, "O115": 1.65, "Si14": 2.311, "Si13": 2.345}, "bond_angles_degrees": [104.4, 107.0, 107.8, 107.9, 114.1, 115.2]}]}, "near_atoms_in_r²SCAN_angstrom": {"start": {"H290": [1.0, 0.99, -0.3], "Si6": [0.51, 0.56, 1.03], "Si5": [-1.13, -1.21, 1.03], "O161": [-0.92, -0.13, -2.23], "O115": [-1.57, -1.86, -0.42], "Si131": [0.28, 0.8, -2.76], "O276": [1.8, 0.25, -2.43], "Si185": [-1.9, -1.4, -1.92], "O213": [-0.07, 2.28, -2.23], "Ge9": [2.33, -0.26, 2.3], "Ge16": [-0.33, 2.38, 2.27], "O111": [3.05, -1.37, -0.59], "Si13": [-2.96, -0.24, 2.14], "Si14": [-0.12, -2.96, 2.17], "Si243": [3.14, -0.67, -2.05], "O117": [-1.83, 3.35, -0.52], "Si257": [-1.21, 3.42, -2.02], "Si1": [3.85, -1.26, 0.87], "Si21": [-1.72, 1.08, 3.67], "Si22": [1.14, -1.72, 3.71], "O113": [4.03, 3.23, -0.56], "Si24": [1.18, 3.78, 3.5], "Ge17": [3.82, 1.2, 3.54], "Si3": [4.26, 4.05, 0.84]}, "top, those over 0.1 Å from the start": {"H290": [0.0, 0.0, 0.0], "Si6": [0.87, 0.91, 0.86]}, "end, those over 0.1 Å from the start": {"H290": [-0.29, -0.29, 0.55], "Si6": [1.46, 1.54, 0.72], "Si5": [-1.26, -1.37, 0.94], "O161": [-0.95, -0.26, -2.2], "O115": [-1.78, -2.08, -0.46], "Si131": [0.22, 0.72, -2.7], "Si185": [-1.99, -1.51, -1.94], "O213": [-0.16, 2.19, -2.18], "Ge9": [2.31, -0.1, 2.22], "Ge16": [-0.2, 2.38, 2.2], "Si21": [-1.63, 1.08, 3.58], "Si22": [1.16, -1.63, 3.61], "O113": [4.13, 3.26, -0.6]}}, "other_routes_in_r²SCAN": ["Its end relaxed to the start's bonds, or most of the way.", "Its end relaxed to the start's bonds, or most of the way."], "run_times": ["r²SCAN relaxation in our DFT code (289 atoms): 197 s on 16 vCPUs (AMD EPYC).", "r²SCAN single point with a search for lower states in our DFT code (289 atoms): 242 s on 32 vCPUs (AMD EPYC).", "sketches of the reaction's routes from a model of springs: 3 s on 2 vCPUs (AMD EPYC).", "searches for saddles and their ends with a learned potential, and not DFT (289 atoms): 11 s on one shared H100.", "r²SCAN single point in our DFT code, 4 runs (289 atoms): 158 to 330 s each on 32 vCPUs (AMD EPYC, AMD EPYC 9755, Intel Xeon).", "r²SCAN relaxation of a reaction's end in our DFT code, 3 runs (289 atoms): 372 to 742 s each on 32 vCPUs (AMD EPYC, Intel Xeon).", "search of the reaction's routes with the learned potential PET-MAD (289 atoms): 593 s on 16 vCPUs (AMD EPYC).", "r²SCAN relaxation of a reaction's end in our DFT code, 5 runs (289 atoms): 23 to 37 s each on one H100.", "r²SCAN elastic band in our DFT code (289 atoms): 228 s on one H100.", "r²SCAN single point with a search for lower states in our DFT code, 3 runs (289 atoms): 25 to 48 s each on one H100.", "HSE06 single point with a search for lower states in our DFT code, 4 runs (289 atoms): 73 to 221 s each on one H100.", "HISS single point with a search for lower states in our DFT code, 4 runs (289 atoms): 99 to 277 s each on one H100.", "r²SCAN displacements of hydrogen in our DFT code, 3 runs (289 atoms): 691 to 1,415 s each on 32 vCPUs (AMD EPYC 9755, Intel Xeon)."]}